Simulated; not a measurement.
{"formula": "SrMnO4", "space_group": "P2_1/c", "property": "a calculation that gave no result", "of": {"calculation": "the phonons' Boltzmann equation", "settings": {"functional": "r2SCAN+U", "temperature": 300, "grain": 100}}, "method": {"name": "the phonons' Boltzmann equation, for the crystal as relaxed in r²SCAN+U (U = 1.7 eV on Mn)", "program": "dft"}, "notes": ["The remaining notes are on the crystal's structure and ground state.", "In our tests on oxides, the gap in r²SCAN with a U missed measured ones by 0.5 eV on average, and was about as often too wide as too narrow.", "r²SCAN+U can choose the wrong magnetic order, or give one to a crystal that really has none."], "caution": "Some of these results are doubtful; see the notes after them.", "structure": {"cell": {"a": 6.722, "b": 7.374, "c": 8.569, "beta": 126.45}, "sites": [["Sr", "4e", 0.1721, 0.1577, 0.2729], ["Mn", "4e", 0.3101, 0.6651, 0.1975], ["O", "4e", 0.1143, 0.664, 0.6195], ["O", "4e", 0.2042, -0.0041, 0.7618], ["O", "4e", 0.3268, 0.6038, 0.0225], ["O", "4e", 0.4085, 0.2187, 0.1215]], "relaxed_in": "r²SCAN+U (U = 1.7 eV on Mn)", "starting_structure": "a guess, made by putting other elements into another crystal's structure, and relaxing or resizing it with learned potentials"}, "ground_state": {"method": "r²SCAN+U", "program": "dft", "energy_above_hull_meV_per_atom": 110, "magnetic_order": "ferromagnetic", "kind_of_order_is_decided_in_this_method": false}, "notes_on_the_results": {"notes": ["Those differ slightly, which adds to the error of any difference between the runs, and can by itself fail a check.", "The conductivity isn't settled, since in 4 of the 35 pairs of displaced supercells the electrons settled with other magnetic moments than the crystal's at rest.", "The remaining notes are on the crystal's structure and ground state.", "The magnetic order is undecided, since the lowest states are too close to rank with confidence.", "The gap depends on the order: in r²SCAN+U and on the same k-points, another state, with opposed spins and no net moment, has a gap that is 0.25 eV wider."]}, "run_times": {"this_calculation": ["Drawing of randomly displaced supercells: 3 s on 4 vCPUs (AMD EPYC).", "r²SCAN+U single point, 70 runs (spin-polarised): from 2.6 min (72 atoms, 18 k-points) to 31 min (120 atoms, 24 k-points) on 16 vCPUs (AMD EPYC), summing to 11 h.", "r²SCAN+U single point (120 atoms, 36 k-points, spin-polarised): 21 min on 32 vCPUs (AMD EPYC).", "r²SCAN+U single point (120 atoms, 12 k-points, spin-polarised): 50 min on 16 vCPUs (AMD EPYC).", "r²SCAN+U single point, 2 runs (spin-polarised): 2.5 h (96 atoms, 18 k-points) and 9.1 h (120 atoms, 24 k-points) on 32 vCPUs (Intel Xeon).", "r²SCAN+U single point, with its SCF unconverged (96 atoms, 18 k-points, spin-polarised): 41 min on 16 vCPUs (AMD EPYC).", "r²SCAN+U single point, with its SCF unconverged (120 atoms, 24 k-points, spin-polarised): 44 min on 32 vCPUs (AMD EPYC).", "Together these used 615 vCPU-hours."]}}